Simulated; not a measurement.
{"formula": "ScNb3C4", "space_group": "Cmmm", "property": "Bader charges", "method": {"name": "r²SCAN, with Bader's analysis of the density", "program": "our DFT code", "known_error": "In our tests on over 100 crystals, our DFT code's and VASP's mean charges of an element differed by 0.01 e in the median, and by about 0.3 e at most, in perchlorates, where our DFT code's match a calculation with all the electrons."}, "notes": ["A Bader charge is not an oxidation state: in a salt it's usually smaller, and in an alloy it also counts how the atoms share the space.", "Our own script averages the atoms' charges, and gives any maximum of the density on a bond between two like atoms of a non-metal or metalloid to those atoms.", "Electrons between the atoms, as in an electride, count as an atom's unless the density has a maximum there."], "values": {"mean_charges_e": {"Sc": 1.71, "Nb": 1.88, "C": -1.84}, "mean_basin_volumes_Å3": {"Sc": 8.6, "Nb": 11.0, "C": 12.5}}, "structure": {"cell": {"a": 6.392, "b": 9, "c": 3.182}, "sites": [["Sc", "2a", 0, 0, 0], ["Nb", "2b", 0.5, 0, 0], ["Nb", "4f", 0.25, 0.25, 0.5], ["C", "4h", 0.2578, 0, 0.5], ["C", "4i", 0, 0.2527, 0]], "relaxed_in": "r²SCAN", "starting_structure": "a calculated one from the Alexandria database"}, "ground_state": {"method": "r²SCAN", "program": "our DFT code", "energy_above_hull_meV_per_atom": 0, "magnetic_order": "none"}, "run_times": {"this_property": ["Our DFT code, r²SCAN single point with Bader charges (8 atoms, 960 k-points): 23 s on 4 vCPUs (AMD EPYC)."]}}